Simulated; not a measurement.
{"formula": "RbY2AgSe4", "space_group": "Cmcm", "property": "spin–orbit splittings at the band edges", "method": {"name": "r²SCAN with spin–orbit coupling", "program": "dft", "known_error": "In our tests on 11 semiconductors with no atom heavier than tellurium, r²SCAN's split-off energies were typically 5% under the measured ones (in Carrier and Wei, arXiv:cond-mat/0403409), while its gaps are usually too narrow, and its spin splittings have had only one test against measurement (Sakano et al., arXiv:1205.3005)."}, "notes": ["The bands, and so the gap, were made self-consistent with spin–orbit coupling, with no atom moved.", "The crystal has an inversion, which with time reversal keeps every level twofold, so no band's spins are split.", "Coordinates of k are in the reciprocal axes of the conventional cell.", "The remaining notes are on the crystal's structure and ground state.", "r²SCAN+rVV10 puts Cu's and Ag's filled d levels too high, so such a compound's gap is typically 0.6 to 1.1 eV too narrow, and can close."], "caution": "Some of these results are doubtful; see the notes after them.", "structure": {"cell": {"a": 4.195, "b": 14.08, "c": 14.696}, "sites": [["Rb", "4c", 0, 0.1195, 0.25], ["Ag", "4c", 0, 0.8371, 0.25], ["Y", "8f", 0, 0.3683, 0.0663], ["Se", "4a", 0, 0, 0], ["Se", "4c", 0, 0.4436, 0.25], ["Se", "8f", 0, 0.2645, 0.6022]], "relaxed_in": "r²SCAN+rVV10", "starting_structure": "a calculated one from the Alexandria database"}, "values": {"r²SCAN_gap_without_the_coupling_eV": 1.5, "r²SCAN_gap_with_the_coupling_eV": 1.46, "valence_top_at": "Γ", "conduction_bottom_at": "zone-boundary point k = (0, 1, 0)", "valence_spin_splitting_meV": 0, "valence_spin_splitting_coefficient_α_eV_Å": 0, "conduction_spin_splitting_meV": 0, "conduction_spin_splitting_coefficient_α_eV_Å": 0}, "ground_state": {"method": "r²SCAN+rVV10", "program": "dft", "energy_above_hull_meV_per_atom": 19, "magnetic_order": "none"}, "notes_on_the_results": {"notes": ["Without the coupling, the valence edge at Γ has three levels within 315 meV. With it, the second pair of levels there lies 171 meV lower than the first, and the third 430 meV lower. The closest fit to one threefold level has a split-off energy of 261 meV. That doesn't count as a value, since levels so far apart may be unrelated, and fit by chance.", "Without the coupling, the conduction edge isn't a threefold level that lies clear of the other bands, so it gets no split-off energy."]}, "run_times": {"this_property": ["r²SCAN single point, 2 runs (16 atoms): 9 s (24 k-points) and 18 s (96 k-points) on 4 vCPUs (Intel Xeon).", "r²SCAN single point with band energies (16 atoms, 24 k-points, bands at 60 k-points): 17 s on 16 vCPUs (Intel Xeon).", "r²SCAN single point with band energies (16 atoms, 24 k-points, bands at 10 k-points): 12 s on 4 vCPUs (Intel Xeon).", "r²SCAN+SOC single point with band energies (16 atoms, 24 k-points, with a search for the band edges over many further k-points): 20 s on 16 vCPUs (Intel Xeon).", "Together these used 12 vCPU-minutes."]}}